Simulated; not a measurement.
{"formula": "Zn2Al", "space_group": "I4/mmm", "property": "plasma frequency and Fermi velocity", "method": {"name": "r²SCAN", "program": "The DFT code and BoltzTraP2 26.3.1", "known_error": "In our tests on 28 metals, its plasma frequencies missed the measured ones by 13% in the median and were mostly too high, most of all in the magnets Fe and FeSn, at 1.7 and 2.6 times the measured."}, "notes": ["BoltzTraP2 interpolated the bands from 387 irreducible k-points. The sums over the Fermi surface are at 300 K, without spin–orbit coupling. The plasma frequency is Drude's, unscreened. All electrons are taken to have one mean free path λ, which isn't calculated. Correlations that make electrons heavier are left out."], "values": {"plasma_frequency_eV": 11.21, "rms_fermi_velocity_1e5_m_per_s": 16.1, "resistivity_times_mean_free_path_1e-16_ohm_m2": 6.48, "lowest_plasma_frequency_eV": 11.18, "highest_plasma_frequency_eV": 11.22, "resistivity_times_mean_free_path_along_best_axis_1e-16_ohm_m2": 6.39, "resistivity_times_mean_free_path_along_worst_axis_1e-16_ohm_m2": 6.52}, "structure": {"cell": {"a": 2.772, "c": 11.725}, "sites": [["Zn", "4e", 0, 0, 0.3313], ["Al", "2a", 0, 0, 0]], "relaxed_in": "r²SCAN", "starting_structure": "a calculated one from the Alexandria database"}, "ground_state": {"method": "r²SCAN", "program": "dft", "energy_above_hull_meV_per_atom": 39, "magnetic_order": "none"}, "notes_on_the_results": {"notes": ["The plasma frequency is 11.22 eV in the ab plane and 11.18 along c, with a root mean square of 11.21. On their own k-mesh, these sums have 0.28 states per eV and atom at the Fermi level.", "The resistivity times λ is 6.52 × 10⁻¹⁶ Ω m² in the ab plane and 6.39 along c, with a harmonic mean of 6.48."]}, "run_times": {"this_property": ["r²SCAN single point with band energies, 3 runs (3 atoms, 1,125 k-points): from 7 s (bands at 157 k-points) to 8 s (bands at 320 k-points) on 4 vCPUs (Intel Xeon), summing to 23 s.", "BoltzTraP2, band interpolation and Boltzmann transport, 2 runs (3 atoms, 3 bands): 7 s (157 irreducible k-points) and 7 s (387 irreducible k-points) on 4 vCPUs (Intel Xeon).", "Together these used 2.5 vCPU-minutes."]}}